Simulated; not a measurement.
{"formula": "HgZr(AsO4)2", "space_group": "C2/m", "property": "orbital make-up of the electronic states", "method": {"name": "r²SCAN, with Löwdin's projections of the states", "program": "our DFT code", "known_error": "In our tests on 61 crystals, our DFT code and VASP agreed within 0.05 eV on a centre and 1 point on a share nine times in ten, but another choice of orbitals often changes a share by 10 to 60% of itself, and typically moves a centre by 0.1 eV, or by 0.3 for an early metal's d and 0.7 for a metal's p."}, "notes": ["Our DFT code projects the states on free atoms' orbitals, made orthogonal by Löwdin's method, and our own script averages over energy, so counts and shares are approximate.", "A shell's centre is the mean energy of the middle 80% of its filled states, over all its element's atoms, and its marks are the means around their 10% and 90% points. Its count includes its share of the bonds, so a formally empty shell has one too.", "What a shell has below the lowest energy that is counted, as in the 2s bands of N, O and F, is left out, so its count can be short.", "Energies are from the valence-band top, and states are counted down to −12 eV, or −17 for Hg 5d and As 4s. A shell may have gaps between its marks, so its centre is a mean and needn't be a level. Weight in a distant band can pull a mark far out, and the centre too.", "The shares of the highest filled and the lowest empty state are means over any states that are degenerate with them. Those within 0.3 eV can differ, since a flatter band nearby can outweigh that state.", "These states are calculated without spin–orbit coupling, which would split Hg 5d.", "The remaining notes are on the crystal's structure and ground state.", "The gap in r²SCAN is typically 20 to 30% too narrow, by our tests."], "caution": "Some of these results are doubtful; see the notes after them.", "structure": {"cell": {"a": 8.936, "b": 5.674, "c": 7.616, "beta": 99.95}, "sites": [["Hg", "2a", 0, 0, 0], ["Zr", "2c", 0, 0, 0.5], ["As", "4i", 0.3253, 0, 0.2772], ["O", "4i", 0.2105, 0, 0.4292], ["O", "4i", 0.2292, 0, 0.0656], ["O", "8j", 0.0629, 0.259, 0.6964]], "relaxed_in": "r²SCAN", "starting_structure": "a calculated one, made by putting other elements into a structure from the Materials Project or the Crystallography Open Database and relaxing it with the learned potential PET-OMat"}, "values": {"filled_shells": {"Hg 5d": {"electrons_per_atom": 9.7, "centre_eV": -4.81, "lower_mark_eV": -6.0, "upper_mark_eV": -2.7}, "Zr 4d": {"electrons_per_atom": 1.7, "centre_eV": -3.52, "lower_mark_eV": -6.9, "upper_mark_eV": -1.4}, "As 4s": {"electrons_per_atom": 0.5, "centre_eV": -8.57, "lower_mark_eV": -8.9, "upper_mark_eV": -7.0}, "As 4p": {"electrons_per_atom": 1.1, "centre_eV": -4.66, "lower_mark_eV": -6.0, "upper_mark_eV": -2.4}, "O 2p": {"electrons_per_atom": 5.0, "centre_eV": -2.37, "lower_mark_eV": -5.9, "upper_mark_eV": -0.6}}, "shares_within_0.3_eV_of_the_valence_band_top_percent": {"O 2p": 92, "Hg 5d": 6, "the rest": 2}, "shares_within_0.3_eV_of_the_conduction_band_bottom_percent": {"O 2p": 22, "As 4s": 8, "Hg 5d": 6, "As 4p": 3, "Zr 4d": 1, "the rest": 60}, "shares_of_the_highest_filled_state_percent": {"O 2p": 93, "Hg 5d": 6, "the rest": 1}, "shares_of_the_lowest_empty_state_percent": {"O 2p": 20, "As 4s": 9, "Hg 5d": 6, "As 4p": 2, "Zr 4d": 1, "the rest": 62}}, "ground_state": {"method": "r²SCAN", "program": "our DFT code", "energy_above_hull_meV_per_atom": 0, "magnetic_order": "none"}, "notes_on_the_results": {"notes": ["The rest of the states lies in shells that aren't named, such as most elements' outer s, or in no orbital, as between the atoms. At the conduction-band bottom it is so large that the named shells are a poor description. Most metals' empty p shells aren't projected on, so their neighbours' counts and shares take in part of that weight."]}, "run_times": {"this_property": ["Our DFT code, r²SCAN single point with density of states (12 atoms, 144 k-points, 1,152-point k-mesh for the density of states): 30 s on 16 vCPUs (Intel Xeon)."]}}